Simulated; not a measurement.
{"formula": "Sr3Sn2O7", "space_group": "I4/mmm", "property": "elastic stiffness", "method": {"name": "r²SCAN, from the stresses under strains of about 1% with the atoms relaxed, at 0 K", "program": "dft", "known_error": "In our tests of r²SCAN on semiconductors and insulators without moments, the bulk modulus was typically 6% from the measured one (167 crystals), and the shear modulus 4%, mostly too high (57)."}, "notes": ["The constants are the independent ones, in Voigt's notation, with x along a and y in the plane of a and b.", "The first three moduli are a polycrystal's, as Hill's means of Reuss's and Voigt's bounds, and they give the sound speeds and the Debye temperature. The hydrostatic bulk modulus is a single crystal's, in the limit of zero pressure. The minimum conductivity is Cahill's estimate of what vibrations alone would carry in the same solid fully disordered, at high temperature, and isn't the crystal's.", "An elastically stable crystal can still have unstable vibrations.", "The values leave out spin–orbit coupling.", "The remaining notes are on the crystal's structure and ground state.", "The gap in r²SCAN is typically 20 to 30% too narrow, by our tests."], "values": {"bulk_modulus_GPa": 140, "shear_modulus_GPa": 82.0, "young_modulus_GPa": 206, "poisson_ratio": 0.26, "elastically_stable": true, "elastic_constants_GPa": {"C11": 268, "C12": 63.9, "C13": 83.3, "C33": 263, "C44": 74.1, "C66": 75.2}, "density_g_per_cm3": 5.96, "hydrostatic_bulk_modulus_GPa": 140, "bulk_modulus_bounds_GPa": [140, 140], "shear_modulus_bounds_GPa": [81.3, 82.6], "universal_anisotropy_index": 0.08, "bulk_over_shear_modulus": 1.71, "young_moduli_along_x_y_z_GPa": [236, 236, 222], "linear_compressibilities_along_x_y_z_per_TPa": [2.45, 2.45, 2.25], "longitudinal_sound_speed_km_per_s": 6.47, "transverse_sound_speed_km_per_s": 3.71, "mean_sound_speed_km_per_s": 4.12, "debye_temperature_K": 506, "minimum_lattice_thermal_conductivity_W_per_m_K": 1.3}, "structure": {"cell": {"a": 4.063, "c": 20.671}, "sites": [["Sr", "2a", 0, 0, 0], ["Sr", "4e", 0, 0, 0.1857], ["Sn", "4e", 0, 0, 0.4011], ["O", "2b", 0, 0, 0.5], ["O", "4e", 0, 0, 0.3021], ["O", "8g", 0, 0.5, 0.097]], "relaxed_in": "r²SCAN", "starting_structure": "a calculated one from the Alexandria database"}, "ground_state": {"method": "r²SCAN", "program": "dft", "energy_above_hull_meV_per_atom": 14, "magnetic_order": "none"}, "notes_on_the_results": {"notes": ["The remaining notes are on the crystal's structure and ground state.", "Another structure of this formula, one from the Materials Project in space group Cmcm, lies 13 meV per atom below the crystal."]}, "run_times": {"this_property": ["r²SCAN relaxation in a fixed cell for the elastic constants, 2 runs (12 atoms, 100 k-points, 5 steps): 8 to 10 s each on 16 vCPUs (AMD EPYC).", "r²SCAN relaxation in a fixed cell for the elastic constants, 3 runs (12 atoms, 100 k-points): from 10 s (2 steps) to 17 s (4 steps) on 4 vCPUs (AMD EPYC), summing to 42 s.", "Together these used 7.6 vCPU-minutes."]}}